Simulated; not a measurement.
{"formula": "BaCo2(PO4)2", "space_group": "R-3", "property": "magnetic ordering temperature, exchange couplings and magnons", "method": {"name": "r²SCAN+U (U = 2.3 eV on Co) fit to collinear orders' energies, with a classical Monte Carlo", "program": "The DFT code and UppASD 6.0.2", "known_error": "On oxides and fluorides with a U it was mostly too low, and came within a quarter of the measured ordering temperature for 7 of 9 in our first test but only 1 of 11 in a second, where it gave 0.1 to 2 times the measured one, and it was far too high for a ferromagnetic iodide."}, "notes": ["These values belong to the calculated collinear order, which may well not be the real one, and another order would have others.", "The couplings are from the energies of collinear orders, with the relaxed crystal held. 11 runs were made, in cells of up to 26 atoms. The k-meshes have 36 to 64 points.", "The model leaves out anisotropy, which can hold a collinear order against a small gain.", "The Curie–Weiss temperature is much rougher than an ordering temperature, and can have the wrong sign where couplings compete.", "A coupling's neighbours are the number of such pairs that an atom of its first site has, on average.", "With the same couplings, quantum spins S would have mean-field and Curie–Weiss temperatures (S + 1)/S times as large as these classical ones.", "With a U the couplings and magnons may still be too strong. Classical spins order too low, which can hide that in the temperature.", "The remaining notes are on the crystal's structure and ground state.", "In our tests on oxides, the gap in r²SCAN with a U missed measured ones by 0.5 eV on average, and was about as often too wide as too narrow.", "r²SCAN+U can choose the wrong magnetic order, or give one to a crystal that really has none."], "caution": "Some of these results are doubtful; see the notes after them.", "structure": {"cell": {"a": 4.86, "c": 23.265}, "sites": [["Ba", "3a", 0, 0, 0], ["Co", "6c", 0, 0, 0.1703], ["P", "6c", 0, 0, 0.4256], ["O", "6c", 0, 0, 0.3605], ["O", "18f", 0.0116, 0.309, 0.5526]], "relaxed_in": "r²SCAN+U (U = 2.3 eV on Co)", "starting_structure": "a measured one from the Crystallography Open Database"}, "values": {"curie_temperature_K": null, "mean_field_temperature_K": null, "curie_weiss_temperature_K": 33, "model_keeps_the_order": false, "magnon_bandwidth_meV": null, "mean_spins_with_what_they_induce_μB": {"Co": 3.0}, "chief_couplings": [{"pair": "Co–Co", "distance_Å": 2.81, "neighbours": 3, "J_meV": 4.07}, {"pair": "Co–Co", "distance_Å": 4.86, "neighbours": 6, "J_meV": 0.0}, {"pair": "Co–Co", "distance_Å": 5.61, "neighbours": 3, "J_meV": -1.22}]}, "ground_state": {"method": "r²SCAN+U", "program": "dft", "energy_above_hull_meV_per_atom": 0, "magnetic_order": "ferromagnetic", "kind_of_order_is_decided_in_this_method": false}, "notes_on_the_results": {"notes": ["They are fitted to E = −Σ J e·e over pairs of unit vectors, so a positive J favours parallel spins. There are 4 couplings, out to 7.9 Å, which take in those of longer bonds. Of the couplings, 1 is too small to tell from none, and taken as none. The fit has no separate term for 2 bonds within that reach. The fit misses the energies by 0.00 meV per spin, where those energies span 8.5 meV per spin.", "All of one atom's couplings add up to: Co +8.55 meV.", "Cooled in UppASD, the model ends in a spiral or canted state, 0.08 meV per spin below this order. That gain is 1.8% of the cooled state's energy. In that state the Co–Co pairs at 2.81 Å that are parallel in this order have a mean cosine of +0.86, and the Co–Co pairs at 5.61 Å that are parallel in this order have a mean cosine of +0.49.", "In a classical Monte Carlo (UppASD) the cooled state orders at 1.7 K, against 34 K in mean field. Since that state isn't the collinear order that was calculated, neither of its temperatures is given as a value. Its layers or chains are hardly coupled, or their couplings cancel, and a lone layer or chain of such spins never quite orders. So the Monte Carlo's figure is only an estimate: the temperature at which the order spreads across the finite sample that was simulated, or across one of its layers. Whether and where the real crystal orders would depend on its anisotropy and on quantum fluctuations, which are left out.", "The remaining notes are on the crystal's structure and ground state.", "The magnetic order is undecided, since the lowest states are too close to rank with confidence."]}, "run_times": {"this_property": ["r²SCAN+U single point, 2 runs (13 atoms, 64 k-points, spin-polarised): 9 to 13 s each on 4 vCPUs (AMD EPYC).", "r²SCAN+U single point, 9 runs (26 atoms, spin-polarised): from 6 s (49 k-points) to 32 s (36 k-points) on 16 vCPUs (AMD EPYC), summing to 2.7 min.", "UppASD, classical Heisenberg Monte Carlo temperature scan with the model's ground state (2 spins and 12 couplings per cell, supercells of some thousands of spins): 38 s on 16 vCPUs (Intel Xeon).", "Together these used 55 vCPU-minutes."]}}